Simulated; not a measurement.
{"formula": "MgNi2SbO6", "space_group": "R3", "property": "Bader charges", "method": {"name": "r²SCAN+U (U = 2.4 eV on Ni), with Bader's analysis of the density", "program": "our DFT code", "known_error": "In our tests on over 100 crystals, our DFT code's and VASP's mean charges of an element differed by 0.01 e in the median, and by about 0.3 e at most, in perchlorates, where our DFT code's match a calculation with all the electrons."}, "notes": ["A Bader charge is not an oxidation state: in a salt it's usually smaller, and in an alloy it also counts how the atoms share the space.", "Our own script averages the atoms' charges, and gives any maximum of the density on a bond between two like atoms of a non-metal or metalloid to those atoms.", "Electrons between the atoms, as in an electride, count as an atom's unless the density has a maximum there.", "The values leave out spin–orbit coupling.", "The remaining notes are on the crystal's structure and ground state.", "r²SCAN+U can choose the wrong magnetic order, or give one to a crystal that really has none."], "caution": "The crystal's structure or ground state is in some doubt; see the notes after the results.", "values": {"mean_charges_e": {"Mg": 1.77, "Ni": 1.39, "Sb": 3.03, "O": -1.26}, "mean_basin_volumes_Å3": {"Mg": 4.7, "Ni": 8.3, "Sb": 9.1, "O": 12.1}}, "structure": {"cell": {"a": 5.081, "c": 13.834}, "sites": [["Mg", "3a", 0, 0, 0], ["Ni", "3a", 0, 0, 0.2021], ["Ni", "3a", 0, 0, 0.7067], ["Sb", "3a", 0, 0, 0.5074], ["O", "9b", 0.0045, 0.3096, 0.1082], ["O", "9b", 0.0423, 0.6805, 0.2708]], "relaxed_in": "r²SCAN+U (U = 2.4 eV on Ni)", "starting_structure": "a calculated one from the Alexandria database"}, "ground_state": {"method": "r²SCAN+U", "program": "our DFT code", "energy_above_hull_meV_per_atom": 31, "magnetic_order": "ferromagnetic", "kind_of_order_is_decided_in_this_method": false}, "notes_on_the_results": {"notes": ["The remaining notes are on the crystal's structure and ground state.", "The magnetic order is undecided, since the lowest states are too close to rank with confidence.", "The Ni ions lie on a symmetry axis and, by a rough count from the net moment, may have their d level partly filled, and no run started from a Jahn–Teller distortion that alternates from ion to ion. So r²SCAN+U could have missed a gap that needs such a distortion, or an order of the orbitals or charges.", "The crystal comes out as a metal with its U, which suits insulators: a U favours moments, and an order of charges or orbitals that would open a gap can be missed."]}, "run_times": {"this_property": ["Our DFT code, r²SCAN+U single point with Bader charges (10 atoms, 10×10×10 k-mesh, spin-polarised): 59 s on 16 vCPUs (AMD EPYC)."]}}